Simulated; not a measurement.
{"formula": "Ba2YAg5S6", "space_group": "C2/m", "property": "Seebeck coefficient against doping and temperature", "of": {"carriers": "electrons"}, "method": {"name": "Boltzmann equation at a constant relaxation time, on HSE06's bands with spin–orbit coupling, as our own script fitted them to its levels and r²SCAN's", "program": "The DFT code and BoltzTraP2 26.3.1", "known_error": "In our only tests with gaps over 1 eV in r²SCAN, on three oxides and TiCoSb, whose gaps reach 2.2 eV, it fell short of all 14 measured coefficients, typically by a third. Our checks add no k-points between the lines that a note describes, so a value can occasionally be off by several times what they show, above all where many bands cross near an edge, as in a supercell."}, "notes": ["Each mass is that of one parabolic band with as many electrons and the same conductivity or Seebeck coefficient.", "The values without an axis are for grains of all orientations side by side. In so low a symmetry the axes are the conductivity's principal ones, which are found anew at each doping and temperature.", "While one sign of carrier conducts, the coefficient depends on how the relaxation time changes with energy, and not on its length. The second set of values has scattering in proportion to the density of states, which in doped crystals missed measurements by more, nearly always falling short, and sometimes had the wrong sign.", "The highest power factor is sought among the dopings of 10¹⁷ to 10²¹ per cm³ that give the coefficient the carriers' own sign, and leave the Fermi level within 0.5 eV of the gap.", "Doping only moves the Fermi level in the static crystal's bands, which is crude at 10²¹ per cm³. Phonon drag and polarons are left out, and whether the crystal can be so doped or so heated isn't calculated.", "The remaining notes are on the crystal's structure and ground state.", "r²SCAN puts Cu's and Ag's filled d levels too high, so such a compound's gap is typically 0.6 to 1.1 eV too narrow, and can close."], "values": {"net_doping_per_cm3": [1e+18, 1e+19, 1e+20, 1e+21], "seebeck_coefficient_microvolt_per_K": {"300 K": [-432, -240, -92, -17], "600 K": [-533, -337, -159, -37], "900 K": [-591, -394, -206, -58]}, "seebeck_coefficient_with_scattering_by_density_of_states_microvolt_per_K": {"300 K": [-372, -183, -50, -11], "600 K": [-469, -274, -108, -17], "900 K": [-529, -333, -153, -21]}, "seebeck_coefficient_by_axis_microvolt_per_K": {"best conducting": {"300 K": [-440, -249, -101, -21], "600 K": [-544, -348, -168, -41], "900 K": [-600, -402, -213, -58]}, "second": {"300 K": [-425, -234, -85, -8], "600 K": [-522, -326, -150, -27], "900 K": [-577, -380, -193, -48]}, "third": {"300 K": [-413, -220, -51, -9], "600 K": [-502, -305, -131, -41], "900 K": [-574, -377, -199, -79]}}, "conductivity_over_relaxation_time_1e18_per_ohm_m_s": {"300 K": [0.051, 0.5, 4.4, 33], "600 K": [0.045, 0.45, 4.2, 32], "900 K": [0.041, 0.41, 3.9, 30]}, "conductivity_over_relaxation_time_by_axis_1e18_per_ohm_m_s": {"best conducting": {"300 K": [0.084, 0.83, 8.1, 67], "600 K": [0.081, 0.8, 7.9, 65], "900 K": [0.077, 0.77, 7.6, 62]}, "second": {"300 K": [0.051, 0.49, 4.1, 24], "600 K": [0.042, 0.41, 3.7, 23], "900 K": [0.036, 0.36, 3.3, 22]}, "third": {"300 K": [0.018, 0.17, 1.1, 6.9], "600 K": [0.013, 0.13, 0.94, 6.9], "900 K": [0.011, 0.1, 0.89, 7.1]}}, "fermi_level_above_the_conduction_band_bottom_eV": {"300 K": [-0.06, 0.0, 0.11, 0.44], "600 K": [-0.19, -0.07, 0.08, 0.44], "900 K": [-0.34, -0.16, 0.05, 0.42]}, "conductivity_mass_in_electron_masses": {"300 K": [0.55, 0.56, 0.64, 0.86], "600 K": [0.62, 0.63, 0.68, 0.89], "900 K": [0.68, 0.69, 0.72, 0.94]}, "seebeck_mass_in_electron_masses": {"300 K": [0.62, 0.63, 0.7, 0.58], "600 K": [0.68, 0.68, 0.72, 0.62], "900 K": [0.71, 0.71, 0.73, 0.65]}, "highest_power_factor_over_relaxation_time_1e10_W_per_m_K2_s": {"300 K": 3.9, "600 K": 11, "900 K": 18}, "doping_at_that_power_factor_per_cm3": {"300 K": 5e+19, "600 K": 1e+20, "900 K": 2e+20}, "seebeck_coefficient_at_that_power_factor_microvolt_per_K": {"300 K": -124, "600 K": -135, "900 K": -146}, "gap_of_these_bands_eV": 2.24}, "structure": {"cell": {"a": 13.948, "b": 4.183, "c": 11.218, "beta": 95.14}, "sites": [["Ag", "2a", 0, 0, 0], ["Ag", "4i", 0.0185, 0, 0.2522], ["Ag", "4i", 0.3557, 0, 0.0419], ["Ba", "4i", 0.2537, 0, 0.7036], ["Y", "2d", 0, 0.5, 0.5], ["S", "4i", 0.1253, 0, 0.4527], ["S", "4i", 0.1586, 0, 0.1007], ["S", "4i", 0.4126, 0, 0.2673]], "relaxed_in": "r²SCAN", "starting_structure": "a calculated one from the Materials Project"}, "ground_state": {"method": "r²SCAN", "program": "dft", "energy_above_hull_meV_per_atom": 0, "magnetic_order": "none"}, "notes_on_the_results": {"notes": ["The bands are r²SCAN's, corrected by a fit to HSE06's own levels at 36 k-points. Near the edges the fit misses a point that is left out of it by about 5 meV, on average.", "The bands have a gap of 2.24 eV, against a gap of 1.62 eV in r²SCAN with spin–orbit coupling.", "Within 0.3 eV of their bottom, the conduction bands have minima at the zone-boundary point k = (1, 0, −0.5) (one valley) and at Γ (one valley, 0.21 eV higher). Here k is in the reciprocal axes of the conventional cell. Valleys with a barrier of under 15 meV between them count as one. Where two bands cross, the interpolation can make the crossing look like a valley.", "The sums count the calculated bands' states within 1.2 eV of the band edges, with BoltzTraP2's limit on the Fermi function's argument (fd._FD_XMAX) set to 60. For the second set, our script finds the mean squared velocity at each energy in bins of 0.005 meV, on up to eight randomly shifted k-meshes.", "BoltzTraP2 interpolated the bands from 607 k-points that symmetry leaves distinct, and misses further points near the edges by about 1 meV. The crystal's lattice planes lie up to 11.2 Å apart, so each k-point near a band edge was put on a line of 12 across the zone, at right angles to those planes. As a check, the sums were repeated with lines of half as many, and with a Fourier series that is smoother from one line to the next, each time with other random shifts. That changes the given tables of Seebeck coefficients and conductivities by 3% or less, with a coefficient's size taken as at least 86 μV/K and at most 500."]}, "run_times": {"this_property": ["r²SCAN+SOC single point with band energies, 11 runs (14 atoms, 36 k-points): from 18 s (bands at 6 k-points) to 1.9 min (bands at 94 k-points) on 16 vCPUs, summing to 8.9 min.", "Gaussian-process model of a hybrid's correction to the bands, 3 runs: 1 to 2 s each on 4 vCPUs (Intel Xeon), summing to 4 s.", "HSE06+SOC single point with band energies, 3 runs (14 atoms, 15 k-points, light settings): from 99 s (bands at 9 k-points) to 1.9 min (bands at 12 k-points) on 32 vCPUs (AMD EPYC), summing to 5.5 min.", "BoltzTraP2, band interpolation and Boltzmann transport, 3 runs (14 atoms, 10 bands): from 9 s to 12 s (both of those: 607 irreducible k-points) on 4 vCPUs (AMD EPYC), summing to 32 s.", "BoltzTraP2, band interpolation and search for valleys (14 atoms, 10 bands, 235 irreducible k-points): 3 s on 4 vCPUs (AMD EPYC).", "Together these used 5.4 vCPU-hours."]}}